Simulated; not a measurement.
{"formula": "EuGeRuO6", "space_group": "P312", "property": "magnetic ground state among collinear orders", "method": {"name": "r²SCAN", "program": "dft", "known_error": "On compounds whose moments are Eu's in our tests, it told rightly whether a magnet has a net moment or is an antiferromagnet in 40 of 65, gave a net moment to 25 of the 51 antiferromagnets, and gave moments to all 6 that have no magnetic order. Its competing phases and elements may have used any of our builds. Put on one zero, their energies agreed within 0.13 meV per atom in nine of ten, but about one magnetic run in fifty ended in another state."}, "notes": ["The moments are spins alone, and a site's is that within a sphere whose radius is about 0.4 of its atom's shortest bond. That holds only a third to three quarters of a 4d or 5d ion's spin.", "r²SCAN puts Eu's filled 4f levels too high, which narrows the gap of a compound of divalent Eu or closes it, and its volume can be 5% too small. It also binds trivalent Eu too weakly, by about 0.6 eV for each Eu atom beyond its usual error, in our test against measurement.", "Beside the open 4f shell of trivalent Ce, Eu or Yb, the gap in r²SCAN usually opens at the 4f levels, and was 4 to 8 times too narrow in our tests on five oxides."], "caution": "Some of these results are doubtful; see the notes after them.", "values": {"magnetic_order": "antiferromagnetic", "kind_of_order_is_decided_in_this_method": true, "net_moment_μB_per_formula_unit": 0.0, "site_moments_μB": {"Eu": [6.04, -6.04], "Ru": [1.49, -1.49], "O": [0.09, -0.09]}, "list_of_orders_from_another_structure_or_filling": [{"order": "the ground state's order (spins opposed in half of the Ru–Ru pairs at 4.98 Å, 2/3 at 5.07 Å and 5/12 of the Eu–Ru pairs at 3.84 Å)", "energy_meV_per_magnetic_atom": -60}, {"order": "spins opposed in none of the Ru–Ru pairs at 4.98 Å, 2/3 at 5.07 Å and 1/3 of the Eu–Ru pairs at 3.84 Å", "energy_meV_per_magnetic_atom": -57}, {"order": "spins opposed in all of the Ru–Ru pairs at 4.98 Å, 2/3 at 5.07 Å and half of the Eu–Ru pairs at 3.84 Å", "energy_meV_per_magnetic_atom": -56}, {"order": "parallel spins", "energy_meV_per_magnetic_atom": 0}, {"order": "Eu opposed to Ru (spins opposed in none of the Ru–Ru pairs at 4.98 Å, none at 5.07 Å and all of the Eu–Ru pairs at 3.84 Å)", "energy_meV_per_magnetic_atom": 57}]}, "structure": {"cell": {"a": 5.053, "c": 5.011}, "sites": [["Eu", "1a", 0, 0, 0], ["Ge", "1d", "1/3", "2/3", 0.5], ["Ru", "1f", "2/3", "1/3", 0.5], ["O", "6l", 0.0072, 0.3724, 0.7105]], "relaxed_in": "r²SCAN", "starting_structure": "a calculated one, made by putting other elements into a structure from the Materials Project or the Crystallography Open Database and relaxing it with the learned potential PET-OMat"}, "ground_state": {"method": "r²SCAN", "program": "dft", "energy_above_hull_meV_per_atom": 0}, "notes_on_the_results": {"notes": ["By their coarse meshes of k-points, the list's energies can be several meV off.", "Its Eu has a moment of about 6 μB, which marks it as trivalent, or nearly so. The real trivalent ion has no moment in its ground state, since its orbital moment, which is left out here, cancels its spin. r²SCAN also puts its one empty majority-spin 4f level at or just above the Fermi level, which closes any real gap or makes it far too narrow.", "Ru spins are opposed in half of the Ru–Ru pairs at 5.01 Å and in 2/3 at 5.05 Å. Eu spins are opposed in half of the Eu–Eu pairs at 5.01 Å and in 2/3 at 5.05 Å.", "This is the lowest state found from eight collinear starts. The list's distances and energies, per Eu or Ru atom, are from rougher runs with fewer k-points, on the structure to which parallel spins first relaxed. With the two compared states relaxed and with the full k-points, this state lies 13.0 meV per Eu or Ru atom below parallel spins. The list leaves out further states, from −52 up. In the list, the states at 0 and +57 are metals.", "Parallel spins gain 44 meV per Eu or Ru atom by a distortion that changes the crystal's symmetry, to which an opposed order led, and the comparison allows for that. Much of that gain may come from another filling of the f orbitals, and not from the atoms' moves.", "In its magnetic order, a distortion strains the crystal by up to 0.4% and shifts atoms by up to 0.02 Å, which is averaged out in the structure that is given. Before that averaging, Eu has 6 O at 2.35 to 2.38 Å.", "The list is from before parallel spins gained 44 meV per Eu or Ru atom, so its differences hold much of that gain, and aren't couplings of the spins.", "The ground state leaves out spin–orbit coupling, which is strong on Ru, and can change or remove the moments, and with them the order and any gap."]}}